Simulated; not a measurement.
{"formula": "Ba(OH)Br", "space_group": "Pnma", "property": "surface energy and band edges", "of": {"face": "(1 0 1)", "termination": "Br, with H at 0.15 Å beneath it as cut"}, "method": {"name": "r²SCAN on a slab, with HSE06 for the band edges that are marked so", "program": "dft", "known_error": "In our tests on ten faces, ionisation energies were on average 0.4 eV off in HSE06 and 0.8 in r²SCAN, and up to 1.1 and 1.7 too low (MgO), and seven faces' affinities 0.3 and 0.4 eV off on average, and up to 0.9 and 1.2; the surface energy is untested."}, "notes": ["The band edges are the crystal's own, and leave out the face's states in the gap.", "The slab is bare and stoichiometric. A learned potential (PET-OMat) chose its cut and starting positions, from which r²SCAN relaxed it, with its middle held. A reconstruction may have been missed.", "The remaining notes are on the crystal's structure and ground state.", "The gap in r²SCAN is typically 20 to 30% too narrow, by our tests."], "structure": {"cell": {"a": 7.606, "b": 4.391, "c": 10.523}, "sites": [["Ba", "4c", 0.1966, 0.25, 0.0919], ["O", "4c", 0.3612, 0.25, 0.4624], ["H", "4c", 0.2645, 0.25, 0.4032], ["Br", "4c", 0.4654, 0.25, 0.8227]], "relaxed_in": "r²SCAN", "starting_structure": "a calculated one from the Materials Project", "slab": {"atoms": 48, "thickness_A": 18.5, "surface_cell": {"a": 4.39, "b": 12.98, "gamma": 90.0}}}, "values": {"surface_energy_J_per_m2": 0.24, "ionisation_energy_eV": 6.34, "electron_affinity_eV": 1.28, "ionisation_energy_hse06_eV": 6.95, "electron_affinity_hse06_eV": 1.2, "gap_at_face_eV": 4.77, "filled_surface_states_above_valence_top_eV": 0.29, "tensile_surface_stress_averaged_over_directions_N_per_m": 0.3, "outer_atoms_move_out_from_slab_middle_A": {"Br": -0.01}}, "ground_state": {"method": "r²SCAN", "program": "dft", "energy_above_hull_meV_per_atom": 0, "magnetic_order": "none"}, "notes_on_the_results": {"notes": ["The cut breaks 10.5 Ba–Br (3.49 to 3.50 Å) bonds per nm², besides 7.0 H–Br (2.93 Å) contacts, for the two new faces together."]}, "run_times": {"this_property": ["The learned potential PET-OMat, first guess at the structure, which DFT may not use (16 atoms): 8 s on 4 vCPUs (Intel Xeon).", "The learned potential PET-OMat, screening and relaxations of candidate slabs, 3 runs (at most 128 atoms): from 54 s (1 face) to 13 min (13 faces) on 16 vCPUs (AMD EPYC), summing to 16 min.", "r²SCAN relaxation in a fixed cell, 7 runs (cell with vacuum): from 16 s (32 atoms, 8 k-points, 6 steps) to 74 s (32 atoms, 8 k-points, 8 steps) on 16 vCPUs, summing to 3.5 min.", "r²SCAN relaxation in a fixed cell (16 atoms, 12 k-points, cell with vacuum, 5 steps): 18 s on 4 vCPUs (AMD EPYC).", "r²SCAN single point, 4 runs (10 k-points, cell with vacuum): from 15 s (48 atoms) to 24 s (32 atoms) on 16 vCPUs, summing to 76 s.", "r²SCAN single point, 11 runs: from 6 s (16 atoms, 40 k-points) to 26 s (32 atoms, 10 k-points, cell with vacuum) on 4 vCPUs (AMD EPYC), summing to 2.3 min.", "r²SCAN single point with band energies, 4 runs (cell with vacuum): from 30 s to 59 s (both of those: 48 atoms, 10 k-points, bands at 21 k-points) on 16 vCPUs, summing to 2.9 min.", "r²SCAN single point with band energies, 2 runs (16 atoms, bands at 1 k-point): 5 s (20 k-points) and 6 s (30 k-points) on 4 vCPUs (AMD EPYC).", "HSE06 single point, 5 runs: from 12 s (16 atoms, 20 k-points) to 79 s (32 atoms, 6 k-points, cell with vacuum) on 16 vCPUs, summing to 2.6 min.", "Together these used 7.2 vCPU-hours.", "These runs were for 4 cuts of its faces together."]}}